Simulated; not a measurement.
{"formula": "Bi6O5F8", "space_group": "P1", "property": "band gap under pressure", "method": {"name": "r²SCAN, from cells of slightly less and more volume with the shape and atoms relaxed, at 0 K", "program": "dft", "known_error": "In our tests of r²SCAN on nine mostly stiff crystals without moments, the gap's dE/d ln V was on average 1.0 eV from the measured one and its dE/dP 7 meV per GPa, though a soft crystal's error per GPa can be many times that."}, "notes": ["The slopes leave out spin–orbit coupling, which can change them.", "The remaining notes are on the crystal's structure and ground state.", "With spin–orbit coupling a gap in r²SCAN is usually too narrow, so it needn't be nearer the real one than the gap without."], "caution": "Some of these results are doubtful; see the notes after them.", "values": {"gap_slope_with_pressure_meV_per_GPa": null, "gap_slope_with_log_volume_eV": null, "least_direct_gap_slope_with_log_volume_eV": null, "hydrostatic_bulk_modulus_GPa": null}, "structure": {"cell": {"a": 3.994, "b": 5.836, "c": 12.158, "alpha": 90.25, "beta": 89.66, "gamma": 89.68}, "sites": [["Bi", "1a", 0, 0, 0], ["Bi", "1a", 0.005, 0.0156, 0.6787], ["Bi", "1a", 0.0687, 0.0178, 0.369], ["Bi", "1a", 0.4905, 0.4674, 0.1795], ["Bi", "1a", 0.4977, 0.4276, 0.8452], ["Bi", "1a", 0.5098, 0.4491, 0.5134], ["O", "1a", 0.4715, 0.2861, 0.3489], ["O", "1a", 0.4935, 0.2109, 0.0037], ["O", "1a", 0.4982, 0.2113, 0.6911], ["O", "1a", 0.9868, 0.2353, 0.5282], ["O", "1a", 0.9977, 0.2175, 0.8424], ["F", "1a", 0.0022, 0.7349, 0.8573], ["F", "1a", 0.4523, 0.9198, 0.4918], ["F", "1a", 0.4841, 0.8064, 0.2755], ["F", "1a", 0.4941, 0.7233, 0.0201], ["F", "1a", 0.5174, 0.703, 0.6895], ["F", "1a", 0.9758, 0.638, 0.4332], ["F", "1a", 0.9923, 0.6485, 0.1603], ["F", "1a", 0.9999, 0.1963, 0.1788]], "relaxed_in": "r²SCAN", "starting_structure": "a calculated one from the Alexandria database"}, "ground_state": {"method": "r²SCAN", "program": "dft", "energy_above_hull_meV_per_atom": 44, "band_gap_eV": 3.43, "band_gap_with_spin_orbit_eV": 2.9, "magnetic_order": "none"}, "notes_on_the_results": {"notes": ["Under pressure the structure rearranges, with atoms moving by up to 1.48 Å, so the numbers that follow may be far off, and don't count as results. With 2% less and more volume (steps of 0.02 in ln V), and the shape and atoms relaxed, the pressure changes by +1.95 and +0.03 GPa, which is a bulk modulus of 47.9 GPa. Each 1% of volume changes a by 0.51%, b by 0.35% and c by 0.14%, and the angles too. The r²SCAN gap changes by +11 meV when squeezed and by +171 meV when stretched. Those make no single slope. The squeezed side alone gives a dE/d ln V of −0.57 eV and the stretched side 8.53, and neither counts as a result. The least direct gap changes by −22 meV when squeezed and by +147 meV when stretched. Those make no single slope. The squeezed side alone gives a dE/d ln V of 1.08 eV and the stretched side 7.35, and neither counts as a result.", "The remaining notes are on the crystal's structure and ground state.", "Another structure of this formula, one from the Materials Project in space group P2_1/c, lies 10 meV per atom below the crystal.", "Without spin–orbit coupling, a wide gap in r²SCAN of an oxide of Bi is typically within about 10% of the measured edge of absorption."]}, "run_times": {"this_property": ["r²SCAN relaxation in a fixed cell, 11 runs (19 atoms, 140 k-points): from 63 s (4 steps) to 4.2 min (13 steps) on 16 vCPUs (Intel Xeon), summing to 32 min.", "r²SCAN single point with band energies, 3 runs (19 atoms, 32 k-points): from 14 s (bands at 37 k-points) to 36 s (bands at 68 k-points) on 16 vCPUs (Intel Xeon), summing to 66 s.", "Together these used 8.7 vCPU-hours."]}}